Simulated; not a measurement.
{"formula": "Pd2ZrGa", "space_group": "Fm-3m", "property": "an error bar on a formation energy", "method": {"name": "BEEF-vdW's ensemble, starting from the crystal as relaxed in r²SCAN", "program": "VASP 6.6.1", "settings": {"compare": "elements"}, "run_in": "BEEF-vdW", "as_run": ["Energies in BEEF-vdW, by VASP. Each spread is one standard deviation over its ensemble of functionals, with the structures and densities held.", "The crystal was relaxed again in BEEF-vdW, without spin, as its ground state had no moments, and its volume grew by 4.0%."], "by_quantity": ["formation energy: BEEF-vdW, with its ensemble's spread"], "in_general": "The crystal, its elements and competing phases are relaxed in BEEF-vdW, which has an ensemble of variants (Wellendorff et al., 2012). All variants are GGAs with the same dispersion, so their spread misses shared errors. Of our 124 nonmagnetic compounds, 65% had a measured enthalpy within one spread. BEEF-vdW's formation enthalpies averaged 0.18 eV per atom too shallow for insulators, 0.12 for carbides, nitrides and borides, and about right for intermetallics. VASP gives the energies, their parts, forces and stresses, and ASE makes the ensemble's members from the parts. Our own scripts step the structures to their minima, take differences between phases, and work out the members' spread and shares."}, "notes": ["Energies in BEEF-vdW, by VASP. Each spread is one standard deviation over its ensemble of functionals, with the structures and densities held.", "It wasn't set against any competing phase."], "structure": {"cell": {"a": 6.411}, "sites": [["Pd", "8c", 0.25, 0.25, 0.25], ["Zr", "4a", 0, 0, 0], ["Ga", "4b", 0.5, 0.5, 0.5]], "relaxed_in": "r²SCAN", "starting_structure": "a calculated one from the Materials Cloud three-dimensional crystals database, as copied in the data set Massive Atomic Diversity"}, "values": {"formation_energy_in_BEEF-vdW_in_eV_per_atom": -0.692, "spread_of_the_formation_energy_over_BEEF-vdW's_ensemble_in_eV_per_atom": 0.087}, "notes_on_the_results": {"notes": ["The crystal was relaxed again in BEEF-vdW, without spin, as its ground state had no moments, and its volume grew by 4.0%.", "Formation energy: −0.692 eV per atom, with a spread of 0.087, from fcc Pd (space group Fm-3m, ferromagnetic in BEEF-vdW, unlike the real metal), hcp Zr (space group P6_3/mmc) and α-Ga (space group Cmce)."], "on_the_method": {"uncertainty_of_the_calculation": {"formation energy": "0.09 eV per atom"}}}, "run_times": {"this_calculation": ["VASP, BEEF-vdW single point (4 atoms, 4×4×4 k-mesh, light settings): 23 s on 16 vCPUs (AMD EPYC).", "The learned potential PET-OMat, finite-difference Hessian to precondition DFT's relaxation, 2 runs (4 atoms): 12 to 14 s each on 4 vCPUs (Intel Xeon).", "VASP, BEEF-vdW relaxation, 2 runs (4 atoms, 3 steps): 63 s (7×7×7 k-mesh) and 2.4 min (12×12×12 k-mesh) on 16 vCPUs.", "VASP, BEEF-vdW single point with its error ensemble, 4 runs: from 27 s (2 atoms, 3,179 k-points) to 2.6 min (4 atoms, 1,440 k-points) on 16 vCPUs, summing to 4.7 min.", "Together these used 2.3 vCPU-hours."]}}